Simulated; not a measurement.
{"formula": "K2O2", "space_group": "Cmce", "property": "a structure, formation energy and energy above competing phases from up to four learned potentials", "method": {"name": "a look by learned potentials, starting from the crystal as relaxed in r²SCAN", "program": "UPET 0.3.1; MACE 0.3.16; ASE 3.30", "run_in": "the learned potential PET-MAD", "as_run": ["Learned potentials relaxed the crystal again, with its symmetry kept, so the structure and all values here come from their relaxations and not from DFT's. They give no moments and no gap. This is PET-MAD's structure."], "in_general": "Up to four learned potentials, and not DFT, relax the crystal, its elements and its likeliest competing phases: PET-MAD 1.6 and PET-OMATPES, which learned r²SCAN, and PET-OMat and MACE-MPA-0, which learned PBE. The first that suits it gives the values. None has dispersion or tells magnetic orders apart. For nine in ten dense, nonmagnetic crystals, volume was within 1% of r²SCAN's, and energy above competing phases within 25 meV per atom. ASE relaxes each structure, and our own scripts compare their energies. A gas is taken as a solid, with a fixed correction to r²SCAN's gas in the potentials that learned that functional."}, "notes": ["potential | learned from | space group | volume (Å³ per atom) | formation energy (eV per atom) | height above the lowest mixture (meV per atom) | height above the formula's lowest other listed structure (meV per atom)", "Fixed settings of the potentials' relaxations of a crystal and its competing phases, unless a run says otherwise: BFGS moves the atoms and the cell together, in steps of up to 0.15 Å, until the forces are under 0.003 eV/Å or ten energies in a row lie within 0.04 meV per atom. It stops after 300 steps, or fewer in a cell of over 20 atoms, and has then settled only if its energy moved by under 2 meV per atom in the last fifth of those steps.", "Its formula, as written here, counts as 2 formula units."], "values": {"volume_in_a_learned_potential_at_its_own_relaxed_structure_in_Å³_per_atom": 18.68, "formation_energy_in_a_learned_potential_at_its_own_relaxed_structures_in_eV_per_atom": -1.194, "energy_above_competing_phases_in_a_learned_potential_at_its_own_relaxed_structures_in_meV_per_atom": -118}, "structure": {"cell": {"a": 6.694, "b": 6.961, "c": 6.45}, "sites": [["K", "8e", 0.25, 0.159, 0.25], ["O", "8f", 0, 0.0874, 0.5687]], "relaxed_in": "r²SCAN", "starting_structure": "a measured one from the Crystallography Open Database"}, "notes_on_the_results": {"notes": ["Learned potentials relaxed the crystal again, with its symmetry kept, so the structure and all values here come from their relaxations and not from DFT's. They give no moments and no gap. This is PET-MAD's structure.", "Relaxed K₂O₂ (its formula unit is taken as KO): space group Cmce, 8 atoms in the primitive cell, 18.68 Å³ per atom, 2.45 g/cm³", "{\"group\": \"Cmce\", \"cell\": {\"a\": 6.727, \"b\": 6.939, \"c\": 6.404}, \"sites\": [[\"K\", \"8e\", 0.25, 0.1581, 0.25], [\"O\", \"8f\", 0, 0.0878, 0.5692]]}", "Neighbours: K has 6 O (2 at 2.66, 2 at 2.69 and 2 at 2.70 Å). O has 1 O at 1.51 Å and 6 K (2 at 2.66, 2 at 2.69 and 2 at 2.70 Å). The shortest K–K distance is 3.36 Å.", "PET-MAD | r²SCAN | Cmce | 18.68 | −1.194 | −118 | 2", "PET-OMATPES | r²SCAN | Cmce | 18.94 | −1.223 | −89 | 2", "PET-OMat | PBE | Cmce | 19.75 | −1.065 | −77 | −1", "MACE-MPA-0 | PBE | Cmce | 19.94 | −0.997 | −53 | 2", "Each potential's energies are on its own scale. It relaxed the elements too, and the listed phases that were likeliest to compete: 4 compounds of other formulas and 2 other structures of this formula. In PET-MAD the energy above these competing phases is −118 meV per atom, which is the height above the mixture. The crystal lies within 5 meV per atom of the lowest other listed structure in that potential, which counts as a tie.", "In each potential, the lowest mixture is 62% K₄(O₂)₃ (structure by analogy, space group I-43d) and 38% K₂O (from the Materials Project, space group Fm-3m), by atoms. In each potential, the formula's lowest other listed structure is K₂O₂ (structure by analogy, space group Immm).", "Relaxing the crystal took 16 steps in PET-MAD, 17 steps in PET-OMATPES (from PET-MAD's result), 20 steps in PET-OMat and 21 steps in MACE-MPA-0."]}, "run_times": {"this_calculation": ["The learned potentials MACE-MPA-0, PET-MAD, PET-OMat and PET-OMATPES, relaxation in each, 11 runs: from 18 s (8 atoms) to 57 s (20 atoms) on 4 vCPUs (AMD EPYC), summing to 6.6 min."]}}